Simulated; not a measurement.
{"title": "The binding of Al–C pairs in Ru", "host": {"structure": "hexagonal close-packed", "space_group": "P6_3/mmc (194)", "sites_in_the_supercell": 96, "its_shortest_side_Å": 10.8}, "method": "Plane-wave PAW DFT in VASP 6.6.1, at 0 K and with no zero-point energy, in one periodic supercell of the ideal crystal. The learned potential PET-MAD proposed starts, and r²SCAN relaxed them. PBEsol and RPBE are single points on those structures, scaled to each one's own volume, and might themselves prefer others. All three share r²SCAN's corrections for a denser k-mesh and for elastic images. Relaxations were at a fixed lattice, at 420 eV on a 3×3×2 shifted mesh. The pairs' began shaken, and any symmetry that they nearly ended with was then made exact. The guests' values are from final single points at 500 eV, on a 4×4×4 shifted mesh, with Gaussian smearing of 0.2 eV extrapolated to none. The denser mesh is 6×6×6 shifted, with r²SCAN's density held, so VASP warns of its stress and forces, which aren't used. The ratios of the host's axes are r²SCAN's in our DFT code, another code. The potential relaxed 35 placings of the pair, and r²SCAN 3 of those: the nearest few, and the potential's lowest. So a lower form, or a bound one further apart, can have been missed. Sites are compared without the correction for images, with a replaced atom going to the bulk. No run with a guest had spin.", "definitions": "A binding energy is the total energy of the two lone guests' cells, less that of the pair's cell and the perfect one, so it's positive where they attract. It's corrected for each cell's elastic energy with its periodic images, by point dipoles in an anisotropic continuum, from r²SCAN's stresses and stiffness in all three methods. Each guest is on the site that r²SCAN found lowest for it alone, of those listed as tried, and may shift in a pair. Only the lowest place of each sort is given, and another, such as a second kind of void, can lie within 0.03 eV. The host lacks only the atoms that the guests replace. No further vacancy, antisite or third guest takes part, and nothing precipitates, though any of those may lie far lower. Spins are collinear, with no spin–orbit coupling. A relaxation volume is that by which the free crystal would swell, and a moment is that in the atom's own sphere. A guest's neighbours are the host's atoms up to 0.35 Å beyond its nearest. A lone guest's offset of under 0.1 Å from its site may only be left from a shaken start.", "lab_check": "Pairs of a substitutional and an interstitial guest missed our mark against measurements. For O with Ti, V and Ta in Nb, r²SCAN binds too weakly by 0.19, 0.14 and 0.24 eV (27, 25 and 80%), so its mean error is 37% of their mean binding, where the mark was 30%. The signs and the order are right. Those measurements (Lauf and Altstetter, Acta Metall. 27, 1979) rest on a model of trapping in alloys of a few per cent. No other host, and no interstitial but O, was checked.", "known_errors": "The cell's size is probably the largest error. Going from 108 to 256 atoms moved r²SCAN's binding energy of the closest pair by 0.004 eV (2%) for Al–Al in Cu and 0.005 (10%) for Cu–Cu in Al, but by 0.08 (48%) for Ti–O in Al, whose greatest fell by 0.06 (60%). So one of under about 0.1 eV may be the cell's, even where the methods agree. Relaxing at the coarser settings can leave 0.02 eV, which is 20% of a weak binding of 0.1 eV. In five cases, denser meshes moved r²SCAN's by up to 0.024 eV (at most 14% of a case's largest), and the other two methods', with the shared correction, by up to 0.04 (at most 42%). In two, a higher cutoff with harder datasets moved them by up to 0.008 eV (5%). Those tests moved a lone guest's relaxation volume by up to 1.3 Å³ (20%). A harder search with the same potential, from another seed, found no lower pair in 6 of 6 cases. All these tests were in Al or Cu, but for one of the self-consistent mesh in Mo. Halving the smearing moves a binding energy by 0.005 eV on average (5% of a weak one), and by up to 0.025. No second code has repeated these values.", "host's_volume_per_atom_Å³": {"r²SCAN": 13.56, "PBEsol": 13.33, "RPBE": 13.97}, "lone_guests_in_r²SCAN": {"Al": {"site": "in place of Ru", "neighbours_Å": "6 Ru at 2.67, 6 Ru at 2.73", "off_its_site_Å": 0.0, "Bader_charge": 2.0, "relaxation_volume_Å³": 0.6, "principal_elastic_dipoles_eV": [0.2, 0.2, 3.9]}, "C": {"site": "between the sites", "other_sites_tried_eV_above_it": {"off-centre in a vacancy of Ru": 1.87}, "neighbours_Å": "6 Ru at 2.00", "Bader_charge": -0.84, "relaxation_volume_Å³": 8.0, "principal_elastic_dipoles_eV": [16.3, 16.3, 17.9]}}, "pairs": [{"distance_Å": 2.07, "binding_energy_eV": {"r²SCAN": 0.099, "PBEsol": 0.083, "RPBE": 0.053}, "of_which_the_corrections_eV": {"for_images": -0.002, "to_the_densest_mesh": -0.04}, "r²SCAN": {"shared_neighbours": 2, "change_in_relaxation_volume_Å³": -0.7, "host's_largest_move_Å": 0.11, "Al": {"neighbours_Å": "1 Ru at 2.56, 2 Ru at 2.62, 2 Ru at 2.65, 1 Ru at 2.67, 2 Ru at 2.75, 2 Ru at 2.80", "off_its_site_Å": 0.16, "Bader_charge": 2.09}, "C": {"neighbours_Å": "1 Ru at 1.97, 4 Ru at 1.99", "Bader_charge": -1.12}}}, {"distance_Å": 3.33, "binding_energy_eV": {"r²SCAN": 0.176, "PBEsol": 0.17, "RPBE": 0.156}, "of_which_the_corrections_eV": {"for_images": 0.001, "to_the_densest_mesh": -0.037}, "r²SCAN": {"shared_neighbours": 3, "change_in_relaxation_volume_Å³": -0.2, "host's_largest_move_Å": 0.11, "Al": {"neighbours_Å": "2 Ru at 2.64, 1 Ru at 2.65, 3 Ru at 2.68, 2 Ru at 2.70, 4 Ru at 2.74", "off_its_site_Å": 0.04, "Bader_charge": 2.01}, "C": {"neighbours_Å": "3 Ru at 1.99, 3 Ru at 2.00", "Bader_charge": -0.84}}}, {"distance_Å": 4.51, "binding_energy_eV": {"r²SCAN": 0.103, "PBEsol": 0.091, "RPBE": 0.085}, "of_which_the_corrections_eV": {"for_images": 0.002, "to_the_densest_mesh": -0.035}, "r²SCAN": {"shared_neighbours": 1, "change_in_relaxation_volume_Å³": -0.3, "host's_largest_move_Å": 0.12, "Al": {"neighbours_Å": "1 Ru at 2.60, 2 Ru at 2.63, 1 Ru at 2.65, 2 Ru at 2.69, 2 Ru at 2.70, 2 Ru at 2.73, 2 Ru at 2.76", "off_its_site_Å": 0.06, "Bader_charge": 2.02}, "C": {"neighbours_Å": "1 Ru at 1.97, 2 Ru at 1.99, 2 Ru at 2.01, 1 Ru at 2.02", "Bader_charge": -0.83}}}], "greatest_binding_energy_of_these_eV": {"r²SCAN": 0.176, "PBEsol": 0.17, "RPBE": 0.156}, "the_methods'_agreement": {"the_closest_form": "attracts in r²SCAN, PBEsol and RPBE", "each_method's_lowest_form": "attracts in r²SCAN, PBEsol and RPBE", "methods_that_prefer_another_form_than_r²SCAN's_by_over_0.02_eV": "none"}, "pairing_constant": {"about": "The number of pairs over the product of the lone guests' numbers, all three counted per host atom, in a dilute solution at equilibrium. It's summed over the listed forms that bind, each by its number of orientations, and has no vibrational or magnetic entropy, so it's good only to an order of magnitude at best. It's less sure where a lone guest rattles on its site, as F does in Cu, whose 24 orientations could as well count as one. The guests may not move fast enough to reach it.", "log10_at_100_°C": {"r²SCAN": 3.2, "PBEsol": 3.1, "RPBE": 2.9}, "log10_at_400_°C": {"r²SCAN": 2.3, "PBEsol": 2.2, "RPBE": 2.1}}, "atoms_near_r²SCAN's_lowest_pair_Å": "Al 0.00 0.00 0.00; C 0.00 3.15 1.08; Ru 0.00 1.49 2.19; Ru -1.45 2.32 -0.01; Ru 1.45 2.32 -0.01; Ru 0.00 4.82 -0.02; Ru -1.44 3.99 2.20; Ru 1.44 3.99 2.20; Ru 1.36 -0.76 -2.14; Ru -1.36 -0.76 -2.14; Ru 1.36 -0.76 2.19; Ru 0.00 1.59 -2.16; Ru -1.36 -0.76 2.19; Ru 1.36 -2.33 0.02; Ru -1.36 -2.33 0.02; Ru 2.74 0.04 0.02; Ru -2.74 0.04 0.02; Ru 2.74 1.57 2.17; Ru -2.74 1.57 2.17; Ru 0.00 6.31 2.18; Ru -2.74 4.74 0.00; Ru 2.74 4.74 0.00", "doubts": ["Some of these results are doubtful; see the notes after them."], "notes_on_the_results": {"doubts": ["r²SCAN's binding energy is still +0.10 eV in the farthest form, so further shells, and the guests' periodic images, may matter too."]}, "run_times": ["a reference's energy against its size, by r²SCAN in VASP (2 atoms): 155 s on 32 vCPUs (AMD EPYC).", "a reference's energy against its size, by PBEsol in VASP (2 atoms): 89 s on 32 vCPUs (AMD EPYC).", "a reference's energy against its size, by RPBE in VASP (2 atoms): 108 s on 32 vCPUs (AMD EPYC).", "a relaxation by r²SCAN at the quick settings, in VASP, 10 runs (96 to 97 atoms): 1,445 to 8,037 s each on 32 vCPUs (AMD EPYC, Intel Xeon).", "the strained host, for its stiffness, by r²SCAN in VASP, 6 runs (2 atoms): 556 to 1,048 s each on 32 vCPUs (AMD EPYC).", "tests of the perfect cell for a distortion and a moment, by r²SCAN in VASP (96 atoms): 9,716 s on 32 vCPUs (AMD EPYC).", "a single point by r²SCAN at the final settings, and on a denser mesh with its density held, in VASP, 7 runs (96 to 97 atoms): 3,997 to 15,781 s each on 32 vCPUs (AMD EPYC, Intel Xeon).", "a search with the learned potential PET-MAD, 6 runs: 32 to 146 s each on 8 vCPUs (AMD EPYC, Intel Xeon).", "a single point by PBEsol at the final settings, in VASP, 6 runs (96 to 97 atoms): 813 to 3,300 s each on 32 vCPUs (AMD EPYC, Intel Xeon).", "a single point by RPBE at the final settings, in VASP, 6 runs (96 to 97 atoms): 623 to 3,892 s each on 32 vCPUs (AMD EPYC, Intel Xeon)."]}